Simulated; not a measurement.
{"formula": "LaPt4Sn", "space_group": "F-43m", "property": "Mössbauer parameters", "of": {"nucleus": "119Sn"}, "method": {"name": "r²SCAN", "program": "dft", "known_error": "In our tests its isomer shifts missed 27 measured ones by 0.12 mm/s on average, and its splittings were typically a quarter off, and too large for tin(II)."}, "notes": ["The parameters are for atoms at rest. Velocities are for the γ ray of 23.87 keV.", "The isomer shift is against CaSnO₃ or SnO₂, from the density at the nucleus by a straight line that is fitted to the measured shifts of 27 sites. How well it ranks similar crystals hasn't been tested.", "The values leave out spin–orbit coupling."], "values": {"sites": {"Sn": {"isomer_shift_mm_per_s": 2.55, "quadrupole_splitting_mm_per_s": 0}}}, "structure": {"cell": {"a": 7.709}, "sites": [["La", "4a", 0, 0, 0], ["Pt", "16e", 0.6245, 0.6245, 0.6245], ["Sn", "4c", 0.25, 0.25, 0.25]], "relaxed_in": "r²SCAN", "starting_structure": "a calculated one from the Alexandria database"}, "ground_state": {"method": "r²SCAN", "program": "dft", "energy_above_hull_meV_per_atom": 99, "magnetic_order": "none"}, "notes_on_the_results": {"notes": ["By Löwdin's projections, Sn's valence shell holds 1.58 s and 2.47 p electrons. These counts move charge from anions to cations, so they compare only between sites with like neighbours, and to about 0.03 electron. In a few test crystals an s electron was worth about +3.6 mm/s of shift, and a p electron −0.4."]}, "run_times": {"this_property": ["r²SCAN single point with electric field gradients, 2 runs (6 atoms): 16 s (12×12×12 k-mesh) and 28 s (15×15×15 k-mesh) on 4 vCPUs (AMD EPYC).", "r²SCAN single point (6 atoms, 9×9×9 k-mesh): 14 s on 4 vCPUs (AMD EPYC).", "Together these used 3.9 vCPU-minutes."]}}